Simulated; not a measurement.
{"formula": "ScTi4Pt5", "space_group": "P4/mmm", "property": "relaxed structure and formation energy", "method": {"name": "r²SCAN", "program": "our DFT code", "known_error": "On alloys and other crystals with few anions or none in our tests, it missed measured formation enthalpies by 0.05 eV per atom and volumes by 1.5% on average. Its competing phases and elements may have used any of our builds. Put on one zero, their energies agreed within 0.13 meV per atom in nine of ten, but about one magnetic run in fifty ended in another state."}, "notes": ["A learned potential took the relaxation's first steps, and DFT finished it. No distortion of lower symmetry was looked for, except any that an order of spins or orbitals brings, so the crystal may be unstable against one.", "The values with spin–orbit coupling rest on a further run, with no atom moved and the spins started along c. All the others leave it out. In our tests on six compounds, our DFT code and VASP differed by 0.01 eV per atom on average in the coupling's effect on the formation energy.", "The hull is built from a list of measured and predicted phases of these elements, in the same method. Most of those were relaxed by a learned potential and then loosely by DFT, which in a few left the potential's cell as it was.", "In our tests the cohesive energies of 22 transition metals missed by 0.4 eV per atom on average, and a compound carries its elements' errors in proportion.", "The states at the Fermi level are averaged over about 0.1 eV.", "A label such as Ti1 counts that element's sites, in the structure's order.", "The formation energy is relative to hcp Sc (ferromagnetic in r²SCAN, unlike the real metal; the moments lower that metal by about 40 meV per Sc atom), ω-Ti (lower in r²SCAN than its usual form) and fcc Pt.", "Our list of phases has no other structure of this formula, so none was compared.", "r²SCAN can give a metal moments that are too large, or that the real one lacks, and can choose the wrong order."], "caution": "Some of these results are doubtful; see the notes after them.", "structure": {"cell": {"a": 2.854, "c": 19.312}, "sites": [["Sc", "1a", 0, 0, 0], ["Ti", "2g", 0, 0, 0.2021], ["Ti", "2g", 0, 0, 0.4008], ["Pt", "1d", 0.5, 0.5, 0.5], ["Pt", "2h", 0.5, 0.5, 0.1048], ["Pt", "2h", 0.5, 0.5, 0.3012]], "relaxed_in": "r²SCAN", "before_relaxation": {"source": "a calculated one from the Alexandria database", "space_group": "P4/mmm", "cell": {"a": 2.883, "c": 19.203}, "sites": [["Sc", "1a", 0, 0, 0], ["Ti", "2g", 0, 0, 0.2023], ["Ti", "2g", 0, 0, 0.4009], ["Pt", "1d", 0.5, 0.5, 0.5], ["Pt", "2h", 0.5, 0.5, 0.1053], ["Pt", "2h", 0.5, 0.5, 0.3012]]}}, "values": {"formation_energy_eV_per_atom": -1.007, "energy_above_hull_meV_per_atom": 64, "cohesive_energy_eV_per_atom": 6.12, "band_gap_eV": 0.0, "states_at_fermi_level_per_eV_per_atom": 0.62, "unenhanced_sommerfeld_coefficient_mJ_per_K2_per_mol_of_atoms": 1.45, "density_g_per_cm3": 12.79, "volume_Å3_per_atom": 15.73, "magnetic_order": "antiferromagnetic", "kind_of_order_is_decided_in_this_method": false, "net_moment_μB_per_formula_unit": 0.0, "formation_energy_with_spin_orbit_eV_per_atom": -0.997, "band_gap_with_spin_orbit_eV": 0.0, "states_at_fermi_level_with_spin_orbit_per_eV_per_atom": 0.64, "dimensions_of_bonding": 3, "is_polar": false, "nearest_neighbours_Å": {"Ti–Pt": 2.76, "Sc–Sc": 2.85}, "neighbours": {"Sc": "4 Sc at 2.85 Å and 8 Pt at 2.86 Å [cuboctahedron]", "Ti1": "8 Pt (4 at 2.76 and 4 at 2.78 Å) and 4 Ti at 2.85 Å [cuboctahedron]", "Ti2": "8 Pt (4 at 2.78 and 4 at 2.79 Å) and 4 Ti at 2.85 Å [cuboctahedron]", "Pt1": "8 Ti at 2.78 Å and 4 Pt at 2.85 Å [cuboctahedron]", "Pt2": "4 Ti at 2.76 Å, 4 Pt at 2.85 Å and 4 Sc at 2.86 Å [cuboctahedron]", "Pt3": "8 Ti (4 at 2.78 and 4 at 2.79 Å) and 4 Pt at 2.85 Å [cuboctahedron]"}, "shortest_distances_of_other_pairs_Å": {"Sc–Ti": 3.9}, "lowest_mixture_of_other_formulas": [{"formula": "TiPt", "space_group": "P2_1/m", "share_of_atoms": 0.7, "formation_energy_eV_per_atom": -1.005, "structure_is_by_analogy": true}, {"formula": "Sc2TiPt3", "space_group": "Immm", "share_of_atoms": 0.3, "formation_energy_eV_per_atom": -1.225, "structure_is_from": "Alexandria"}], "energy_above_that_mixture_meV_per_atom": 64}, "notes_on_the_results": {"notes": ["The magnetic order is undecided, since the lowest states are too close to rank with confidence."]}, "run_times": {"relaxation_and_ground_state": ["The learned potential PET-MAD, first guess at the structure, which DFT may not use (10 atoms): 12 s on 4 vCPUs (Intel Xeon).", "Our DFT code, r²SCAN single point, 15 runs: from 6 s (10 atoms, 196 k-points, light settings) to 37 s (20 atoms, 98 k-points, spin-polarised, light settings) on 4 vCPUs (AMD EPYC), summing to 4.5 min.", "Our DFT code, r²SCAN single point, 19 runs (spin-polarised): from 9 s (20 atoms, 144 k-points, light settings) to 28 s (20 atoms, 98 k-points, light settings) on 16 vCPUs, summing to 5.2 min.", "Our DFT code, r²SCAN relaxation (10 atoms, 242 k-points, spin-polarised, 5 steps): 14 s on 16 vCPUs (AMD EPYC).", "Our DFT code, r²SCAN single point with band energies (10 atoms, 576 k-points, bands at 155 k-points, spin-polarised): 19 s on 16 vCPUs (AMD EPYC).", "Our DFT code, r²SCAN single point with density of states (10 atoms, 162 k-points, 1,296-point k-mesh for the density of states, spin-polarised): 18 s on 16 vCPUs (AMD EPYC).", "Our DFT code, r²SCAN+SOC single point with density of states (10 atoms, 162 k-points, 1,296-point k-mesh for the density of states): 42 s on 16 vCPUs (AMD EPYC).", "Together these used 2.1 vCPU-hours."]}}